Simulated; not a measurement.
{"formula": "C30H12F6N2O2S4", "space_group": "P-1", "property": "spin–orbit splittings at the band edges", "method": {"name": "r²SCAN with spin–orbit coupling", "program": "dft", "known_error": "In our tests on 11 semiconductors with no atom heavier than tellurium, r²SCAN's split-off energies were typically 5% under the measured ones (in Carrier and Wei, arXiv:cond-mat/0403409), while its gaps are usually too narrow, and its spin splittings have had only one test against measurement (Sakano et al., arXiv:1205.3005)."}, "notes": ["The bands, and so the gap, were made self-consistent with spin–orbit coupling, with no atom moved.", "The crystal has an inversion, which with time reversal keeps every level twofold, so no band's spins are split.", "Coordinates of k are in the reciprocal axes of the conventional cell."], "caution": "The crystal's structure or ground state is in some doubt; see the notes after the results.", "values": {"r²SCAN_gap_without_the_coupling_eV": 1.23, "r²SCAN_gap_with_the_coupling_eV": 1.23, "valence_top_at": "near k = (−0.25, 0.08, 0.04)", "conduction_bottom_at": "near k = (0.5, 0.48, 0)", "valence_spin_splitting_meV": 0, "valence_spin_splitting_coefficient_α_eV_Å": 0, "conduction_spin_splitting_meV": 0, "conduction_spin_splitting_coefficient_α_eV_Å": 0}, "structure": {"cell": {"a": 6.393, "b": 7.623, "c": 14.298, "alpha": 77.82, "beta": 81.25, "gamma": 65.77}, "sites": [["C", "2i", 0.0354, 0.1422, 0.2348], ["C", "2i", 0.0423, 0.2917, 0.54], ["C", "2i", 0.0415, 0.3228, 0.191], ["C", "2i", 0.0901, 0.5711, 0.8873], ["C", "2i", 0.0946, 0.9329, 0.8006], ["C", "2i", 0.1308, 0.589, 0.5302], ["C", "2i", 0.1675, 0.3949, 0.5647], ["C", "2i", 0.1812, 0.4044, 0.2237], ["C", "2i", 0.2183, 0.829, 0.8806], ["C", "2i", 0.2168, 0.648, 0.9236], ["C", "2i", 0.2654, 0.6548, 0.5712], ["C", "2i", 0.3333, 0.6152, 0.2266], ["C", "2i", 0.3439, 0.9172, 0.9234], ["C", "2i", 0.4047, 0.51, 0.6377], ["C", "2i", 0.4396, 0.4796, 0.3036], ["H", "2i", 0.0895, 0.4295, 0.9196], ["H", "2i", 0.0996, 0.072, 0.7663], ["H", "2i", 0.13, 0.0601, 0.2974], ["H", "2i", 0.2537, 0.8038, 0.5558], ["H", "2i", 0.3107, 0.5688, 0.9864], ["H", "2i", 0.3612, 0.7483, 0.1993], ["O", "2i", 0.0752, 0.1213, 0.5742], ["N", "2i", 0.1909, 0.5732, 0.1833], ["S", "2i", 0.3557, 0.2864, 0.3192], ["S", "2i", 0.3703, 0.2928, 0.6473], ["F", "2i", 0.2046, 0.0398, 0.983], ["F", "2i", 0.4383, 0.0222, 0.8558], ["F", "2i", 0.4841, 0.2188, 0.025]], "relaxed_in": "r²SCAN+rVV10", "starting_structure": "a measured one from the Crystallography Open Database"}, "ground_state": {"method": "r²SCAN+rVV10", "program": "dft", "energy_above_hull_meV_per_atom": 289, "magnetic_order": "none"}, "notes_on_the_results": {"notes": ["Without the coupling, neither edge is a threefold level that lies clear of the other bands, so no split-off energy is given.", "The remaining notes are on the crystal's structure and ground state.", "In our tests on crystals of molecules, so narrow a gap in r²SCAN+rVV10 was typically 25 to 40% narrower than HSE06's, which may itself be too narrow."]}, "run_times": {"this_property": ["r²SCAN single point, 2 runs (56 atoms): 9 s (18 k-points) and 13 s (72 k-points) on 16 vCPUs (AMD EPYC).", "r²SCAN single point with band energies, 2 runs (56 atoms, 18 k-points): 15 s (bands at 80 k-points) and 51 s (bands at 89 k-points) on 16 vCPUs.", "r²SCAN+SOC single point with band energies (56 atoms, 18 k-points, with a search for the band edges over many further k-points): 44 s on 16 vCPUs (AMD EPYC).", "Together these used 35 vCPU-minutes."]}}